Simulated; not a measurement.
{"formula": "Li3AgZr2S6", "space_group": "C2/m", "property": "band gap", "method": {"name": "HSE06, without phonons or spin–orbit coupling, but for the values that name the coupling", "program": "dft", "known_error": "In our tests on nine compounds of Cu with an early transition metal, HSE06 was usually too wide, by 0.3 eV on average, and in two such oxides of Ag it was within 0.25."}, "notes": ["Coordinates of k are in the reciprocal axes of the conventional cell."], "values": {"band_gap_eV": 1.26, "gap_type": "indirect", "valence_top_at": "zone-boundary point k = (0.5, 0.5, 0)", "conduction_bottom_at": "zone-boundary point k = (1, 0, 0)", "least_direct_gap_eV": 1.38, "least_direct_gap_at": "zone-boundary point k = (1, 0, 0)", "band_gap_with_spin_orbit_eV": 1.26}, "structure": {"cell": {"a": 16.332, "b": 3.706, "c": 7.576, "beta": 103.86}, "sites": [["Li", "2a", 0, 0, 0], ["Li", "4i", 0.3403, 0, 0.6695], ["Ag", "2c", 0, 0, 0.5], ["Zr", "4i", 0.3464, 0, 0.1808], ["S", "4i", 0.1711, 0, 0.0679], ["S", "4i", 0.1778, 0, 0.6024], ["S", "4i", 0.4979, 0, 0.2368]], "relaxed_in": "r²SCAN", "starting_structure": "a calculated one from the Alexandria database"}, "ground_state": {"method": "r²SCAN", "program": "dft", "energy_above_hull_meV_per_atom": 40, "band_gap_eV": 0.67, "magnetic_order": "none"}, "notes_on_the_results": {"notes": ["Spin–orbit coupling doesn't change the gap in r²SCAN on this structure, and so is taken not to change HSE06's."]}, "run_times": {"this_property": ["HSE06 single point with band energies (12 atoms, 80 k-points, bands at 3 k-points): 29 s on 16 vCPUs (Intel Xeon).", "r²SCAN+SOC single point with band energies (12 atoms, 80 k-points, with a search for the band edges over many further k-points): 24 s on 16 vCPUs (Intel Xeon).", "Together these used 14 vCPU-minutes.", "Of these, the runs added for a study of the band edges with spin–orbit coupling (methods run: r²SCAN+SOC) used 6.4 vCPU-minutes.", "A calculation may also rest on runs that weren't added for it."]}}